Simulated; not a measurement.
{"formula": "Ba4Ag5Au2", "space_group": "P2/m", "property": "Bader charges", "method": {"name": "r²SCAN, with Bader's analysis of the density", "program": "our DFT code", "known_error": "In our tests on over 100 crystals, our DFT code's and VASP's mean charges of an element differed by 0.01 e in the median, and by about 0.3 e at most, in perchlorates, where our DFT code's match a calculation with all the electrons."}, "notes": ["Sites are numbered by element in the order of the structure's list, and are given only where an element's atoms differ by 0.05 e or more.", "A Bader charge is not an oxidation state: in a salt it's usually smaller, and in an alloy it also counts how the atoms share the space.", "Our own script averages the atoms' charges, and gives any maximum of the density on a bond between two like atoms of a non-metal or metalloid to those atoms.", "Electrons between the atoms, as in an electride, count as an atom's unless the density has a maximum there.", "The values leave out spin–orbit coupling."], "structure": {"cell": {"a": 8.02, "b": 4.454, "c": 9.452, "beta": 92.87}, "sites": [["Ba", "2m", 0.2495, 0, 0.3728], ["Ba", "2m", 0.2704, 0, 0.8586], ["Ag", "1b", 0, 0.5, 0], ["Ag", "2n", 0.0787, 0.5, 0.6339], ["Ag", "2n", 0.3761, 0.5, 0.1112], ["Au", "2n", 0.4272, 0.5, 0.6324]], "relaxed_in": "r²SCAN", "starting_structure": "a calculated one from the Alexandria database"}, "values": {"mean_charges_e": {"Ba": 1.27, "Ag": -0.65, "Au": -0.91}, "charges_of_unlike_sites_e": {"Ba1": 1.3, "Ba2": 1.24}, "mean_basin_volumes_Å3": {"Ba": 28.7, "Ag": 32.1, "Au": 30.9}}, "ground_state": {"method": "r²SCAN", "program": "our DFT code", "energy_above_hull_meV_per_atom": 67, "magnetic_order": "none"}, "run_times": {"this_property": ["Our DFT code, r²SCAN single point with Bader charges (11 atoms, 280 k-points): 22 s on 16 vCPUs (AMD EPYC)."]}}